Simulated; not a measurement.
{"formula": "Ba3Ag9Au2", "space_group": "Immm", "property": "Mössbauer parameters", "of": {"nucleus": "197Au"}, "method": {"name": "r²SCAN", "program": "dft", "known_error": "Those of linear gold(I) were 11 to 38% too small, and those of square-planar gold(III) up to 1.9 mm/s off, most of all where the measured one is near zero."}, "notes": ["Spin–orbit coupling is left out, which can move the gradients at and beside Au. In our tests it moved some heavy elements' by next to nothing, and Bi's in Bi₂Se₃ by over half.", "The line was fitted to shifts from −1.47 to +2.45 mm/s, so one outside that range may be further off."], "structure": {"cell": {"a": 4.767, "b": 10.143, "c": 14}, "sites": [["Ba", "2a", 0, 0, 0], ["Ba", "4i", 0, 0, 0.3178], ["Ag", "2d", 0.5, 0, 0.5], ["Ag", "8l", 0, 0.2763, 0.1197], ["Ag", "8l", 0, 0.3542, 0.319], ["Au", "4h", 0, 0.2282, 0.5]], "relaxed_in": "r²SCAN", "starting_structure": "a calculated one from the Alexandria database"}, "values": {"sites": {"Au": {"isomer_shift_mm_per_s": null, "quadrupole_splitting_mm_per_s": 1.96, "Vzz_1e21_V_per_m2": 18.5, "asymmetry": 0.14, "Vzz_axis": "along b"}}}, "ground_state": {"method": "r²SCAN", "program": "dft", "energy_above_hull_meV_per_atom": 61, "magnetic_order": "none"}, "notes_on_the_results": {"notes": ["The parameters are for atoms at rest. Velocities are for the γ ray of 77.3 keV. The splitting has the sign of eQVzz, for the ground level's tabulated quadrupole moment Q of +547 mb (Stone, IAEA, INDC(NDS)-0833, 2021).", "At Au the isomer shift comes out as +3.97 mm/s.", "By Löwdin's projections in the DFT code, Au's d orbitals hold 9.77 electrons, and dxy + dx²−y² − (dxz + dyz)/2 − dz² is −0.01, with z along the axis of Vzz. These counts move charge from anions to cations, so they compare only between sites with like neighbours, and to about 0.03 electron. A positive imbalance makes Vzz more positive, but uneven p orbitals, which aren't counted, often outweigh it.", "The isomer shift is against a source in Pt, from the density at the nucleus by a straight line that is fitted to the measured shifts of 12 sites. It misses those by nearly a fifth of their range, so the shift isn't given as a value."]}, "run_times": {"this_property": ["r²SCAN single point with electric field gradients (14 atoms, 640 k-points): 3.8 min on 4 vCPUs (Intel Xeon).", "r²SCAN single point with electric field gradients on a coarser k-mesh as a check (14 atoms, 288 k-points): 1.7 min on 4 vCPUs (Intel Xeon).", "r²SCAN single point (14 atoms, 288 k-points): 35 s on 16 vCPUs (Intel Xeon).", "Together these used 31 vCPU-minutes."]}}